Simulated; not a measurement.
{"formula": "BiCrSe3", "space_group": "P2_1/m", "property": "one free layer's structure and bands, and the energy to peel it off the crystal", "method": {"name": "r²SCAN+rVV10, with HSE06 for the gap that is marked so", "program": "dft", "known_error": "Layers with moments or a Hubbard U are all but untested against measurement, and in our tests of r²SCAN+rVV10 on others its exfoliation energies lay within the wide scatter of measurements for three crystals and 35% under the one measurement for a fourth, the gaps of 11 monolayers were on average a fifth narrower than tunnelling spectra give on a substrate (which itself narrows them), and the ionisation energies of three dichalcogenides were within 0.15 eV of the usual values on a substrate, so that with the narrow gaps their affinities came out 0.4 to 0.6 eV too large, while wide-gap BN's ionisation energy was 1.5 eV too small. Those tests were all without HSE06."}, "notes": ["X lies along the layer's a, and Y along its b.", "The layer's other figures leave out spin–orbit coupling.", "The free layer keeps the order of spins that it has within the crystal, and no other was tried.", "The shortest contact between the crystal's layers is Se–Se.", "The layer was relaxed with about 14 Å of vacuum between its images, keeping its symmetry, and wasn't tested for distortions or unstable vibrations. Its cell is converged to about 0.3% by its stress, with any steps made between relaxations in fixed cells.", "The space group and the ground state are the bulk crystal's, as are the sizes of the errors in the later notes, though their warnings about the method hold for the layer too.", "The remaining notes are on the crystal's structure and ground state.", "Without spin–orbit coupling, the gap in r²SCAN+rVV10 of a compound of Pb, Bi or Po can be far wider than the real one, as it is in PbTe and Bi₂Te₃.", "With spin–orbit coupling a gap in r²SCAN+rVV10 is usually too narrow, so it needn't be nearer the real one than the gap without.", "r²SCAN+rVV10 can choose the wrong magnetic order, or give one to a crystal that really has none."], "caution": "Some of these results are doubtful; see the notes after them.", "values": {"exfoliation_energy_meV_per_Å2": 18.0, "exfoliation_energy_meV_per_atom": 47, "exfoliation_energy_from_a_better_stacking_meV_per_Å2": 18.5, "layer_band_gap_eV": 0.65, "layer_gap_is_direct": null, "layer_least_direct_gap_within_one_spin_eV": 0.7, "layer_least_direct_gap_at": "a point 0.6 of the way from Γ to Y", "layer_band_gap_hse06_eV": 0.95, "layer_band_gap_with_spin_orbit_eV": 0.55, "layer_ionisation_energy_eV": 5.63, "layer_electron_affinity_eV": 4.98, "layer_magnetic_order": "ferromagnetic", "layer_net_moment_μB_per_formula_unit": 3.0, "layer_thickness_between_outermost_nuclei_Å": 6.54, "layer_strain_when_freed_percent": 0.0, "layer_spacing_in_the_crystal_Å": 9.47, "shortest_contact_between_layers_Å": 3.83}, "structure": {"free_layer": {"layer_group_in_its_standard_setting": "p2_1/m11", "cell": {"a": 3.844, "b": 6.866, "gamma": 90.0}, "columns": ["element", "x", "y", "height_Å", "moment_within_its_sphere_μB"], "atoms": [["Bi", 0.25, 0.9223, -1.905, 0.02], ["Bi", 0.75, 0.0777, 1.905, 0.02], ["Cr", 0.75, 0.4273, -1.615, 3.02], ["Cr", 0.25, 0.5727, 1.615, 3.02], ["Se", 0.75, 0.1276, -3.268, -0.07], ["Se", 0.25, 0.5625, -3.073, -0.12], ["Se", 0.25, 0.2967, -0.118, -0.09], ["Se", 0.75, 0.7033, 0.118, -0.09], ["Se", 0.75, 0.4375, 3.073, -0.12], ["Se", 0.25, 0.8724, 3.268, -0.07]], "relaxed_in": "r²SCAN+rVV10"}, "bulk_crystal": {"cell": {"a": 6.866, "b": 3.844, "c": 9.473, "beta": 90.4}, "sites": [["Bi", "2e", 0.0803, 0.25, 0.2009], ["Cr", "2e", 0.4256, 0.25, 0.8296], ["Se", "2e", 0.125, 0.25, 0.6557], ["Se", "2e", 0.4416, 0.25, 0.3244], ["Se", "2e", 0.704, 0.25, 0.0123]], "relaxed_in": "r²SCAN+rVV10", "starting_structure": "a calculated one from the Alexandria database"}}, "ground_state": {"method": "r²SCAN+rVV10", "program": "dft", "energy_above_hull_meV_per_atom": 60, "magnetic_order": "ferromagnetic"}, "notes_on_the_results": {"notes": ["By an estimate from runs of rigid layers, the crystal would gain 0.5 meV/Å² by sliding its layers to another stacking.", "The layer's gap comes out indirect, with its valence top at Y and its conduction bottom at a point 0.6 of the way from Γ to Y, but by under 0.1 eV, too little for the method to settle.", "In HSE06, by the DFT code, at the same positions and without spin–orbit coupling, the layer's gap is 0.95 eV. The crystal's gap in HSE06 is 0.65 eV.", "In the DFT code's r²SCAN+rVV10, the layer's gap is 0.55 eV with spin–orbit coupling and 0.65 eV without. The gaps alone don't show whether it has inverted the bands. The run with the coupling was started with the spins along the layer's normal.", "The remaining notes are on the crystal's structure and ground state.", "The crystal lies 60 meV per atom above another structure of this formula, one built by analogy with a form of CrSbSe₃, in space group Pnma."]}, "run_times": {"this_property": ["r²SCAN+rVV10 single point, 10 runs (10 atoms, spin-polarised): from 6 s (40 k-points, cell with vacuum) to 22 s (160 k-points) on 16 vCPUs (AMD EPYC), summing to 2.1 min.", "r²SCAN+rVV10 relaxation in a fixed cell, 3 runs (10 atoms, 40 k-points, spin-polarised, cell with vacuum, 5 steps): 15 to 17 s each on 16 vCPUs (AMD EPYC), summing to 47 s.", "r²SCAN+rVV10 single point with band energies, 7 runs (10 atoms, spin-polarised, cell with vacuum): from 11 s (24 k-points, bands at 21 k-points) to 41 s (40 k-points, bands at 106 k-points) on 16 vCPUs (AMD EPYC), summing to 3.3 min.", "HSE06 single point with band energies, 3 runs (10 atoms, spin-polarised): from 45 s (30 k-points, bands at 9 k-points) to 70 s (18 k-points, bands at 7 k-points, cell with vacuum) on 16 vCPUs (AMD EPYC), summing to 2.8 min.", "HSE06 single point with band energies (10 atoms, 18 k-points, bands at 7 k-points, spin-polarised, cell with vacuum): 53 s on 32 vCPUs (AMD EPYC).", "PBEsol+U single point, 12 runs (10 atoms, spin-polarised): from 6 s (12 k-points) to 15 s (8 k-points, cell with vacuum) on 4 vCPUs (AMD EPYC), summing to 2.2 min.", "PBEsol+U search for the lowest filling of the orbitals, 2 runs (10 atoms, spin-polarised, light settings): 7 s (12 k-points) and 13 s (8 k-points, cell with vacuum) on 4 vCPUs (AMD EPYC).", "r²SCAN+rVV10+SOC single point with band energies, 2 runs (10 atoms, 24 k-points, cell with vacuum): 33 s (bands at 21 k-points) and 39 s (with a search for the band edges over many further k-points) on 16 vCPUs (AMD EPYC).", "Together these used 3.4 vCPU-hours."]}}